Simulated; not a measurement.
{"formula": "CsAgSnBr4", "space_group": "P2_1/m", "property": "orbital make-up of the electronic states", "method": {"name": "r²SCAN+rVV10, with Löwdin's projections of the states", "program": "our DFT code", "known_error": "In our tests on 61 crystals, our DFT code and VASP agreed within 0.05 eV on a centre and 1 point on a share nine times in ten, but another choice of orbitals often changes a share by 10 to 60% of itself, and typically moves a centre by 0.1 eV, or by 0.3 for an early metal's d and 0.7 for a metal's p."}, "notes": ["Our DFT code projects the states on free atoms' orbitals, made orthogonal by Löwdin's method, and our own script averages over energy, so counts and shares are approximate.", "A shell's centre is the mean energy of the middle 80% of its filled states, over all its element's atoms, and its marks are the means around their 10% and 90% points. Its count includes its share of the bonds, so a formally empty shell has one too.", "Energies are from the valence-band top, and states are counted down to −12 eV, or −17 for Cs 5p, Sn 5s, Sn 5p and Br 4p. A shell may have gaps between its marks, so its centre is a mean and needn't be a level. Weight in a distant band can pull a mark far out, and the centre too.", "The shares of the highest filled and the lowest empty state are means over any states that are degenerate with them. Those within 0.3 eV can differ, since a flatter band nearby can outweigh that state.", "The rest of the states lies in shells that aren't named, such as most elements' outer s, or in no orbital, as between the atoms. Most metals' empty p shells aren't projected on, so their neighbours' counts and shares take in part of that weight.", "The empty d shell of Cs isn't projected on, so the other atoms' shares take in part of that weight.", "These states are calculated without spin–orbit coupling, which would split Br 4p, Cs 5p and Sn 5p.", "The remaining notes are on the crystal's structure and ground state.", "r²SCAN+rVV10 puts Cu's and Ag's filled d levels too high, so such a compound's gap is typically 1 to 2 eV too narrow, and can close."], "values": {"filled_shells": {"Cs 5p": {"electrons_per_atom": 6.0, "centre_eV": -7.09, "lower_mark_eV": -7.2, "upper_mark_eV": -7.0}, "Ag 4d": {"electrons_per_atom": 9.9, "centre_eV": -2.2, "lower_mark_eV": -3.4, "upper_mark_eV": -0.6}, "Sn 5s": {"electrons_per_atom": 1.9, "centre_eV": -4.97, "lower_mark_eV": -7.8, "upper_mark_eV": -0.4}, "Sn 5p": {"electrons_per_atom": 1.6, "centre_eV": null, "lower_mark_eV": null, "upper_mark_eV": -0.8}, "Br 4p": {"electrons_per_atom": 5.5, "centre_eV": -1.92, "lower_mark_eV": -3.8, "upper_mark_eV": -0.5}}, "shares_within_0.3_eV_of_the_valence_band_top_percent": {"Br 4p": 60, "Ag 4d": 26, "Sn 5s": 8, "Sn 5p": 2, "the rest": 4}, "shares_within_0.3_eV_of_the_conduction_band_bottom_percent": {"Sn 5p": 73, "Br 4p": 15, "Ag 4d": 1, "the rest": 11}, "shares_of_the_highest_filled_state_percent": {"Br 4p": 61, "Ag 4d": 25, "Sn 5s": 9, "Sn 5p": 2, "the rest": 4}, "shares_of_the_lowest_empty_state_percent": {"Sn 5p": 79, "Br 4p": 10, "the rest": 11}}, "structure": {"cell": {"a": 6.209, "b": 7.537, "c": 10.22, "beta": 98.43}, "sites": [["Cs", "2e", 0.2285, 0.25, 0.4237], ["Ag", "2e", 0.0216, 0.25, 0.8131], ["Sn", "2e", 0.6633, 0.25, 0.0404], ["Br", "2e", 0.122, 0.25, 0.0713], ["Br", "2e", 0.7688, 0.25, 0.5945], ["Br", "4f", 0.3428, 0.5064, 0.769]], "relaxed_in": "r²SCAN+rVV10", "starting_structure": "a calculated one from the Alexandria database"}, "ground_state": {"method": "r²SCAN+rVV10", "program": "our DFT code", "energy_above_hull_meV_per_atom": 59, "magnetic_order": "none"}, "notes_on_the_results": {"notes": ["Part of Sn 5p lies far down, among the s bands, which pull its lower mark down to −13.3 eV, and can pull its centre too, which comes out at −3.66 eV, so neither is given as a value.", "The highest energy at which Cs 5p holds most of the states is −6.99 eV, and the next band begins 0.25 eV above that."]}, "run_times": {"this_property": ["Our DFT code, r²SCAN+rVV10 single point with density of states (14 atoms, 48 k-points, 432-point k-mesh for the density of states): 48 s on 16 vCPUs (Intel Xeon)."]}}